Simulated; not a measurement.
{"formula": "TaFe2Zn", "space_group": "Fm-3m", "property": "relaxed structure and formation energy", "method": {"name": "r²SCAN", "program": "dft", "known_error": "On magnetic metals in our tests, it missed measured formation enthalpies by 0.08 eV per atom and volumes by 2% on average. Its competing phases and elements may have used any of our builds. Put on one zero, their energies agreed within 0.13 meV per atom in nine of ten, but about one magnetic run in fifty ended in another state."}, "notes": ["A learned potential took the relaxation's first steps, and DFT finished it. No distortion of lower symmetry was looked for, except any that an order of spins or orbitals brings, so the crystal may be unstable against one.", "The values with spin–orbit coupling rest on a further run, with no atom moved and the spins started along c. All the others leave it out.", "The hull is built from a list of measured and predicted phases of these elements, in the same method. Most of those were relaxed by a learned potential and then loosely by DFT, which in a few left the potential's cell as it was.", "In our tests the cohesive energies of 22 transition metals missed by 0.4 eV per atom on average, and a compound carries its elements' errors in proportion.", "The states at the Fermi level are averaged over about 0.1 eV.", "The formation energy is relative to bcc Ta, ferromagnetic bcc Fe and hcp Zn.", "Our list of phases has no other structure of this formula, so none was compared.", "r²SCAN puts the magnetic metals Cr, Fe and Co too low in energy beside many of their compounds, so one that has been made can seem unstable, most of all where that element is among its competing phases. In our tests, the formation energies of CoSb, Co₂P, Zr₂Co, HfCo₂, FeGe, FeSi and Cr₃Si lay about 0.1 to 0.2 eV per atom above measured ones, but those of Pt's alloys with Cr or Fe (CrPt₃, FePt, FePt₃ and Fe₃Pt) lay about as far below.", "r²SCAN can give a metal moments that are too large, or that the real one lacks, and can choose the wrong order."], "caution": "Some of these results are doubtful; see the notes after them.", "structure": {"cell": {"a": 5.991}, "sites": [["Ta", "4a", 0, 0, 0], ["Fe", "8c", 0.25, 0.25, 0.25], ["Zn", "4b", 0.5, 0.5, 0.5]], "relaxed_in": "r²SCAN", "before_relaxation": {"source": "a calculated one from the Alexandria database", "space_group": "Fm-3m", "cell": {"a": 5.918}, "sites": [["Ta", "4a", 0, 0, 0], ["Fe", "8c", 0.25, 0.25, 0.25], ["Zn", "4b", 0.5, 0.5, 0.5]]}}, "values": {"formation_energy_eV_per_atom": 0.07, "energy_above_hull_meV_per_atom": 162, "cohesive_energy_eV_per_atom": 4.62, "band_gap_eV": 0.0, "states_at_fermi_level_per_eV_per_atom": 1.15, "unenhanced_sommerfeld_coefficient_mJ_per_K2_per_mol_of_atoms": 2.7, "density_g_per_cm3": 11.06, "volume_Å3_per_atom": 13.44, "magnetic_order": "antiferromagnetic", "kind_of_order_is_decided_in_this_method": true, "net_moment_μB_per_formula_unit": 0.0, "formation_energy_with_spin_orbit_eV_per_atom": 0.066, "band_gap_with_spin_orbit_eV": 0.0, "states_at_fermi_level_with_spin_orbit_per_eV_per_atom": 1.12, "dimensions_of_bonding": 3, "is_polar": false, "nearest_neighbours_Å": {"Fe–Zn": 2.59, "Ta–Fe": 2.59}, "neighbours": {"Ta": "8 Fe at 2.59 Å and 6 Zn at 3.00 Å", "Fe": "4 Zn at 2.59 Å, 4 Ta at 2.59 Å and 6 Fe at 3.00 Å", "Zn": "8 Fe at 2.59 Å and 6 Ta at 3.00 Å"}, "lowest_mixture_of_other_formulas": [{"formula": "TaFe5", "space_group": "F-43m", "share_of_atoms": 0.5, "formation_energy_eV_per_atom": -0.043, "structure_is_from": "Alexandria"}, {"formula": "TaZn2", "space_group": "P6_3/mmc", "share_of_atoms": 0.375, "formation_energy_eV_per_atom": -0.16, "structure_is_from": "the Materials Project"}, {"formula": "TaFe2", "space_group": "P6_3/mmc", "share_of_atoms": 0.125, "formation_energy_eV_per_atom": -0.083, "structure_is_from": "the Materials Project"}], "energy_above_that_mixture_meV_per_atom": 162}, "notes_on_the_results": {"notes": ["The relaxed crystal is itself among the listed phases, one built by analogy with a form of TaCo₂Zn.", "In its magnetic order, a distortion strains the crystal by up to 0.3%, which is averaged out in the structure that is given."]}, "run_times": {"relaxation_and_ground_state": ["The learned potential PET-OMat, first guess at the structure, which DFT may not use (4 atoms): 12 s on 4 vCPUs (AMD EPYC).", "r²SCAN single point, 2 runs (4 atoms, spin-polarised): 8 s (6×6×6 k-mesh) and 8 s (8×8×8 k-mesh, light settings) on 4 vCPUs (Intel Xeon).", "r²SCAN relaxation (4 atoms, 9×9×9 k-mesh, spin-polarised, 4 steps): 12 s on 4 vCPUs (Intel Xeon).", "r²SCAN relaxation, 3 runs (spin-polarised): from 8 s (4 atoms, 16×16×16 k-mesh, 5 steps) to 15 s (8 atoms, 392 k-points, 7 steps) on 16 vCPUs (Intel Xeon), summing to 31 s.", "r²SCAN single point, 9 runs: from 5 s (4 atoms, 8×8×8 k-mesh, light settings) to 33 s (8 atoms, 810 k-points, spin-polarised) on 4 vCPUs (Intel Xeon), summing to 1.9 min.", "r²SCAN single point with band energies (8 atoms, 810 k-points, bands at 207 k-points, spin-polarised): 18 s on 16 vCPUs (Intel Xeon).", "r²SCAN single point with density of states (8 atoms, 245 k-points, 1,960-point k-mesh for the density of states, spin-polarised): 9 s on 16 vCPUs (Intel Xeon).", "r²SCAN+SOC single point with density of states (8 atoms, 245 k-points, 1,960-point k-mesh for the density of states): 39 s on 16 vCPUs (Intel Xeon).", "Together these used 36 vCPU-minutes."]}}